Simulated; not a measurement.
{"formula": "Ni4PdPt", "space_group": "Pmmm", "property": "orbital make-up of the electronic states", "method": {"name": "r²SCAN, with Löwdin's projections of the states", "program": "our DFT code", "known_error": "In our tests on 61 crystals, our DFT code and VASP agreed within 0.05 eV on a centre and 1 point on a share nine times in ten, but another choice of orbitals often changes a share by 10 to 60% of itself, and typically moves a centre by 0.1 eV, or by 0.3 for an early metal's d and 0.7 for a metal's p."}, "notes": ["Our DFT code projects the states on free atoms' orbitals, made orthogonal by Löwdin's method, and our own script averages over energy, so counts and shares are approximate.", "A shell's centre is the mean energy of the middle 80% of its filled states, over all its element's atoms, and its marks are the means around their 10% and 90% points. Its count includes its share of the bonds, so a formally empty shell has one too.", "Energies are from the Fermi level, and states are counted down to −12 eV. A shell may have gaps between its marks, so its centre is a mean and needn't be a level. Weight in a distant band can pull a mark far out, and the centre too.", "Densities of states are of both spins, and are converged to about 5%, except beside narrow peaks and in dips. Those at the Fermi level are averaged over about 0.1 eV, so beside a steep edge they take in its tail.", "The rest of the states lies in shells that aren't named, such as most elements' outer s, or in no orbital, as between the atoms. Most metals' empty p shells aren't projected on, so their neighbours' counts and shares take in part of that weight.", "These states are calculated without spin–orbit coupling, which would split Pt 5d.", "The remaining notes are on the crystal's structure and ground state.", "r²SCAN can give a metal moments that are too large, or that the real one lacks, and can choose the wrong order."], "structure": {"cell": {"a": 2.645, "b": 3.558, "c": 7.806}, "sites": [["Ni", "2q", 0, 0, 0.3279], ["Ni", "2t", 0.5, 0.5, 0.1727], ["Pd", "1a", 0, 0, 0], ["Pt", "1h", 0.5, 0.5, 0.5]], "relaxed_in": "r²SCAN", "starting_structure": "a calculated one from the Alexandria database"}, "values": {"filled_shells": {"Ni 3d": {"electrons_per_atom": 8.8, "centre_eV": -2.13, "lower_mark_eV": -4.3, "upper_mark_eV": -0.7}, "Pd 4d": {"electrons_per_atom": 9.3, "centre_eV": -3.48, "lower_mark_eV": -5.3, "upper_mark_eV": -1.1}, "Pt 5d": {"electrons_per_atom": 9.0, "centre_eV": -3.97, "lower_mark_eV": -6.1, "upper_mark_eV": -1.0}}, "states_at_the_fermi_level_per_eV_per_atom": 1.13, "mean_states_per_eV_per_atom_in_ranges_from_the_fermi_level": {"−1.5 to 0 eV": 1.73, "−0.3 to 0 eV": 1.04, "0 to 0.3 eV": 1.28, "0 to 1.5 eV": 0.64}, "shares_at_the_fermi_level_percent": {"Ni 3d": 75, "Pd 4d": 10, "Pt 5d": 7, "the rest": 8}, "states_at_the_fermi_level_per_eV_per_atom_of_its_element": {"Ni 3d": 1.28, "Pd 4d": 0.66, "Pt 5d": 0.5}}, "ground_state": {"method": "r²SCAN", "program": "our DFT code", "energy_above_hull_meV_per_atom": 44, "magnetic_order": "ferromagnetic"}, "notes_on_the_results": {"notes": ["Within 1.5 eV of the Fermi level the density of states, per eV and atom and averaged over about 0.1 eV, is highest (2.73) at −1.15 eV. Within 1.5 eV of the Fermi level it is lowest (0.26) at the upper end of that range."]}, "run_times": {"this_property": ["Our DFT code, r²SCAN single point with density of states (6 atoms, 650 k-points, 4,050-point k-mesh for the density of states, spin-polarised): 49 s on 16 vCPUs (AMD EPYC)."]}}